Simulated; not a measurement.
{"formula": "RbTi2(PO4)3", "space_group": "R-3c", "property": "the elastic constants, and the bulk, shear and Young's moduli", "method": {"name": "small strains, starting from the crystal as relaxed in BLYP", "program": "our DFT code", "run_in": "BLYP", "as_run": ["Our DFT code strained the relaxed crystal, in BLYP."], "in_general": "The cell is strained slightly along each independent direction, its atoms are relaxed, and the elastic constants are read from the stresses, in the ground state's own method and magnetic order. The moduli are Hill's means for a dense polycrystal at 0 K. They say how a perfect crystal gives at first, and nothing of when it yields or breaks. Our DFT code, VASP or ABINIT gives the forces and stresses, and our own scripts fit the constants to them. Outside our DFT code they also relax the atoms, and they correct VASP's stress for its cutoff."}, "notes": ["Our DFT code strained the relaxed crystal, in BLYP."], "values": {"bulk_modulus_in_GPa": 112, "shear_modulus_in_GPa": 56, "Young's_modulus_in_GPa": 145}, "structure": {"cell": {"a": 8.508, "c": 23.891}, "sites": [["Rb", "6b", 0, 0, 0], ["Ti", "12c", 0, 0, 0.1509], ["P", "18e", 0.2807, 0, 0.25], ["O", "36f", 0.0307, 0.2006, 0.899], ["O", "36f", 0.0593, 0.2099, 0.199]], "relaxed_in": "BLYP", "starting_structure": "a measured one from the Crystallography Open Database"}, "notes_on_the_results": {"notes": ["Elastic constants in GPa (atoms relaxed under strains of about 1%, x along a and y in the plane of a and b): C₁₁ = 162, C₁₂ = 64.5, C₁₃ = 89.9, C₃₃ = 208, C₄₄ = 73.1, C₁₄ = −7.6.", "A polycrystal, by Hill's mean: bulk modulus 112 GPa, shear modulus 56.5 GPa, Young's modulus 145 GPa, Poisson's ratio 0.28."]}, "run_times": {"this_calculation": ["Our DFT code, BLYP relaxation in a fixed cell for the elastic constants, 5 runs (36 atoms, 50 k-points): from 5 s (1 step) to 51 s (6 steps) on 16 vCPUs, summing to 1.9 min."]}}